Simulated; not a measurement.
{"formula": "GaCrTe3", "space_group": "Pnma", "property": "refractive index and optical absorption", "method": {"name": "r²SCAN+rVV10 by independent particles, moved to HSE06's gap, without excitons, local fields, phonons or spin–orbit coupling", "program": "dft", "known_error": "In our test on PbTe, whose gap spin–orbit coupling nearly closes, this method falsely made it a solar cell of 28% efficiency."}, "notes": ["In a magnet one shift for all transitions is crude, and those within an ion's own shell, which colour many such crystals, are missing. If p, d or f levels of Te form a band edge, spin–orbit coupling mixes them, which can brighten a weak or forbidden transition, though not one that parity forbids, and can shrink the spread between polarisations.", "Spin–orbit coupling, which is left out, may change the gap and this spectrum.", "HSE06 can open a false gap in a magnetic chalcogenide, pnictide or intermetallic compound of V, Cr, Fe, Co or Ni that is really a metal, or make a real gap far too wide: in one of our tests three times the measured one.", "The onsets share the error of HSE06's gap. In our tests on 44 magnetic insulators of 3d metals, HSE06 missed the measured gap, mostly an edge of absorption, by 0.7 eV on average, and was usually too wide.", "The remaining notes are on the crystal's structure and ground state.", "The ground state's band edges weren't searched for again with spin–orbit coupling, so its gap with that may be too wide. The ground state's two gaps alone don't show whether spin–orbit coupling has inverted the bands.", "Without a U, the gap in r²SCAN+rVV10 of a compound with moments on an open d shell can be several times too narrow.", "With spin–orbit coupling a gap in r²SCAN+rVV10 is usually too narrow, unless the bands are inverted, so it needn't be nearer the real one than the gap without.", "r²SCAN+rVV10 can choose the wrong magnetic order, or give one to a crystal that really has none."], "caution": "Some of these results are doubtful; see the notes after them.", "values": {"refractive_index_at_long_wavelengths": 3.31, "electronic_permittivity": 11.0, "refractive_index_at_589_nm": 3.72, "refractive_index_at_589_nm_by_polarisation": {"along a": 3.82, "along b": 3.62, "along c": 3.71}, "birefringence_at_long_wavelengths": 0.113, "birefringence_at_589_nm": 0.204, "abbe_number": null, "onset_of_direct_absorption_at_1_per_μm_eV": 1.06, "onset_above_band_gap_eV": 0.34, "onset_of_direct_absorption_at_10_per_μm_eV": 1.68, "direct_absorption_at_589_nm_per_μm": 25, "efficiency_of_an_ideal_solar_cell_0.5_μm_thick_by_direct_absorption_percent": 19.3}, "structure": {"cell": {"a": 10.938, "b": 4.053, "c": 13.34}, "sites": [["Ga", "4c", 0.2285, 0.25, 0.2052], ["Cr", "4c", 0.404, 0.25, 0.8883], ["Te", "4c", 0.2692, 0.25, 0.3961], ["Te", "4c", 0.4187, 0.25, 0.6764], ["Te", "4c", 0.4268, 0.25, 0.0942]], "relaxed_in": "r²SCAN+rVV10", "starting_structure": "a guess, made by putting other elements into another crystal's structure, and relaxing or resizing it with learned potentials"}, "ground_state": {"method": "r²SCAN+rVV10", "program": "dft", "energy_above_hull_meV_per_atom": 0, "magnetic_order": "ferromagnetic", "kind_of_order_is_decided_in_this_method": false}, "notes_on_the_results": {"notes": ["Spin–orbit coupling takes much of r²SCAN+rVV10's gap, so this spectrum, which lacks it, may be far from the real one.", "Every transition is moved up by 0.24 eV, which makes the least direct gap 0.72 eV, as in HSE06. That is also its band gap.", "The transition across r²SCAN+rVV10's least direct gap, at Γ, is forbidden or nearly so: its Kane energy 2|p|²/m is under 0.01 eV. The first transition at that point whose mean Kane energy is 1 eV or more lies 1.13 eV higher.", "Direct absorption that is under 1 per μm, but can still matter in a thick piece, begins at the least direct gap of 0.72 eV.", "Some polarisation reaches 1 per μm at 0.98 eV, and at 1.30 eV all of them do, a spread of 0.32 eV. By axis, it is first reached at 1.09 eV along a, 0.98 eV along b and 1.30 eV along c.", "Up to 8 eV, the mean ε₂, smoothed by 0.1 eV, has a peak of 12 at 3.9 eV.", "Light of 589 nm lies above the direct gap, so the index there is the real part of a complex one, which we haven't tested and which can change fast with the wavelength. The mean index doesn't rise from 656 nm to 486, where it is 3.81 and 3.39, so it has no Abbe number.", "Sunlight (AM1.5G) offers 59.6 mA/cm² above the band gap of 0.72 eV, of which a film 500 nm thick on a mirror, with no reflection at its front, absorbs 48.0. With only the radiative loss of a perfect absorber with that gap, a film's efficiency would be 19.3%.", "The remaining notes are on the crystal's structure and ground state.", "The magnetic order is undecided, since the lowest states are too close to rank with confidence.", "The gap depends on the order: in r²SCAN+rVV10 and on the same k-points, another state, with opposed spins and no net moment, has a gap that is 0.12 eV wider."]}, "run_times": {"this_property": ["HSE06 single point with band energies, 2 runs (20 atoms, 12 k-points, bands at 5 k-points, spin-polarised): 47 to 59 s each on 32 vCPUs (AMD EPYC).", "PBEsol+U single point, 6 runs (20 atoms, 6 k-points, spin-polarised): 15 to 24 s each on 4 vCPUs (AMD EPYC), summing to 1.9 min.", "PBEsol+U search for the lowest filling of the orbitals (20 atoms, 6 k-points, spin-polarised, light settings): 24 s on 4 vCPUs (AMD EPYC).", "r²SCAN+rVV10 single point with independent-particle optics (20 atoms, 80 k-points, 20-point k-mesh for the optics, 280 bands, k·p interpolation between the k-points, spin-polarised): 1.9 min on 16 vCPUs (AMD EPYC).", "r²SCAN+rVV10 single point with independent-particle optics (20 atoms, 80 k-points, 1 k-point for the optics, 46 empty bands, spin-polarised): 2.2 min on 16 vCPUs (AMD EPYC).", "Together these used 2.2 vCPU-hours."]}}